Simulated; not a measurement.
{"formula": "In3TaO7", "space_group": "P-1", "property": "lattice thermal conductivity", "of": {"temperature_K": 300}, "method": {"name": "harmonic phonons by finite displacements in r²SCAN", "program": "Our DFT code for the forces and phonopy 4.13 for the interpolation, with our own scripts for the force constants and sums", "known_error": "In our tests of r²SCAN, 11 of 136 crystals with a measured structure had an imaginary mode, and in 7 crystals whose lowest mode was at 20i to 73i cm⁻¹, VASP's lay within 9 cm⁻¹ of it."}, "notes": ["The values leave out spin–orbit coupling.", "The remaining notes are on the crystal's structure and ground state.", "The gap of an oxide of Zn, Cd, In or tetravalent Sn in r²SCAN is often half the real one."], "caution": "Some of these results are doubtful; see the notes after them.", "values": {"conductivity_W_per_m_K": null}, "structure": {"cell": {"a": 6.223, "b": 6.208, "c": 7.402, "alpha": 89.04, "beta": 73.77, "gamma": 81.52}, "sites": [["In", "2i", 0.0059, 0.536, 0.2541], ["In", "2i", 0.4524, 0.2628, 0.8995], ["In", "2i", 0.468, 0.2737, 0.3813], ["Ta", "1a", 0, 0, 0], ["Ta", "1b", 0, 0, 0.5], ["O", "2i", 0.0533, 0.9033, 0.2358], ["O", "2i", 0.0576, 0.2922, 0.0301], ["O", "2i", 0.0913, 0.2907, 0.4412], ["O", "2i", 0.3195, 0.901, 0.4732], ["O", "2i", 0.3409, 0.4368, 0.6693], ["O", "2i", 0.3558, 0.4787, 0.1609], ["O", "2i", 0.3571, 0.933, 0.8883]], "relaxed_in": "r²SCAN", "starting_structure": "a calculated one from the Alexandria database"}, "ground_state": {"method": "r²SCAN", "program": "our DFT code", "energy_above_hull_meV_per_atom": 99, "magnetic_order": "none"}, "notes_on_the_results": {"notes": ["No conductivity was calculated, since the Boltzmann equation needs every phonon to be real.", "There are imaginary modes at 8 of the 8 wavevectors that were calculated. The lowest calculated mode is 101i cm⁻¹ at Γ. It has 49% of its kinetic energy on O and 41% on Ta. O moves furthest. So the crystal would distort at 0 K, unless zero-point motion prevents it. Heat can make such a structure stable, which harmonic phonons can't show.", "The remaining notes are on the crystal's structure and ground state.", "Learned potentials relaxed some other structures of this formula and put them higher, and DFT didn't calculate them, so one may still be lower."]}, "run_times": {"this_property": ["Our DFT code, r²SCAN single point, 313 runs: from 8 s (22 atoms, 128 k-points) to 95 s (44 atoms, 64 k-points) on 16 vCPUs, summing to 3.5 h.", "Our DFT code, r²SCAN DFPT permittivity and Born charges with their ground state (22 atoms, 72 k-points, further k-points of its own for the field's response): 83 s on 16 vCPUs (AMD EPYC).", "phonopy, phonon spectrum and thermal properties from given force constants (22 atoms): 10 s on 4 vCPUs (AMD EPYC).", "phonopy, phonon density of states from given force constants (22 atoms): 4 s on 4 vCPUs (AMD EPYC).", "Together these used 56 vCPU-hours."]}}